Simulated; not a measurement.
{"formula": "GeS2", "space_group": "Fdd2", "property": "shifts of the vibrations at Γ with pressure", "method": {"name": "harmonic modes at Γ, from force constants by displacements in r²SCAN+rVV10, in cells with 2% less and more volume, with the shape and atoms relaxed", "program": "The DFT code, with our own scripts for the modes and their slopes", "known_error": "In our tests on 14 insulators without moments, half of 62 measured slopes, all under 10 cm⁻¹ per GPa, were met within 0.4, and nine in ten within 1.1."}, "notes": ["A Grüneisen parameter is −d ln ν/d ln V, and a slope is that times the frequency over the bulk modulus, both at zero pressure and 0 K.", "Under 50 cm⁻¹ neither a Grüneisen parameter nor a slope counts as a value, since a small error in the forces can change them much.", "In our tests, two codes' Grüneisen parameters differed by up to 0.15 for lines above 170 cm⁻¹, and mostly by up to 0.4 for those from 90 to 150, and none under 90 was compared. For a line near 90 cm⁻¹ that pressure softens fast, they were −5.9 and −4.4.", "Polar modes are taken at their transverse frequencies.", "The remaining notes are on the crystal's structure and ground state.", "The gap in r²SCAN+rVV10 is typically 20 to 30% too narrow, by our tests."], "values": {"highest_mode_slope_cm-1_per_GPa": 6.5, "highest_mode_gruneisen_parameter": 0.3, "least_gruneisen_parameter_of_modes_from_50_cm-1": -0.2, "modes": [{"frequency_cm-1": 37, "symmetry": "B1", "allowed_in": "Raman and infrared", "gruneisen_parameter": null, "slope_cm-1_per_GPa": null, "kinetic_energy_and_motion": "S 65%, Ge 35%"}, {"frequency_cm-1": 48, "symmetry": "A2", "allowed_in": "Raman", "gruneisen_parameter": null, "slope_cm-1_per_GPa": null, "kinetic_energy_and_motion": "S 70%, Ge 30%"}, {"frequency_cm-1": 49, "symmetry": "A1", "allowed_in": "Raman and infrared", "gruneisen_parameter": null, "slope_cm-1_per_GPa": null, "kinetic_energy_and_motion": "S 52%, Ge 48%"}, {"frequency_cm-1": 53, "symmetry": "B2", "allowed_in": "Raman and infrared", "gruneisen_parameter": 0.7, "slope_cm-1_per_GPa": 1.8, "kinetic_energy_and_motion": "S 86%"}, {"frequency_cm-1": 74, "symmetry": "B2", "allowed_in": "Raman and infrared", "gruneisen_parameter": 0.3, "slope_cm-1_per_GPa": 1.3, "kinetic_energy_and_motion": "S 61%, Ge 39%"}, {"frequency_cm-1": 95, "symmetry": "B1", "allowed_in": "Raman and infrared", "gruneisen_parameter": 0.2, "slope_cm-1_per_GPa": 1.0, "kinetic_energy_and_motion": "S 73%, Ge 27%"}, {"frequency_cm-1": 100, "symmetry": "B1", "allowed_in": "Raman and infrared", "gruneisen_parameter": -0.2, "slope_cm-1_per_GPa": -0.8, "kinetic_energy_and_motion": "Ge 60%, S 40%"}, {"frequency_cm-1": 100, "symmetry": "A1", "allowed_in": "Raman and infrared", "gruneisen_parameter": 0.1, "slope_cm-1_per_GPa": 0.4, "kinetic_energy_and_motion": "S 76%, Ge 24%"}, {"frequency_cm-1": 100, "symmetry": "B2", "allowed_in": "Raman and infrared", "gruneisen_parameter": 0.0, "slope_cm-1_per_GPa": -0.2, "kinetic_energy_and_motion": "Ge 59%, S 41%"}, {"frequency_cm-1": 100, "symmetry": "A2", "allowed_in": "Raman", "gruneisen_parameter": 0.4, "slope_cm-1_per_GPa": 2.0, "kinetic_energy_and_motion": "S 71%, Ge 29%"}, {"frequency_cm-1": 104, "symmetry": "A1", "allowed_in": "Raman and infrared", "gruneisen_parameter": 0.2, "slope_cm-1_per_GPa": 0.9, "kinetic_energy_and_motion": "S 54%, Ge 46%"}, {"frequency_cm-1": 104, "symmetry": "A2", "allowed_in": "Raman", "gruneisen_parameter": 0.7, "slope_cm-1_per_GPa": 3.7, "kinetic_energy_and_motion": "S 64%, Ge 36%"}, {"frequency_cm-1": 118, "symmetry": "B1", "allowed_in": "Raman and infrared", "gruneisen_parameter": 0.3, "slope_cm-1_per_GPa": 2.0, "kinetic_energy_and_motion": "S 82%, Ge 18%"}, {"frequency_cm-1": 119, "symmetry": "A2", "allowed_in": "Raman", "gruneisen_parameter": 0.3, "slope_cm-1_per_GPa": 2.0, "kinetic_energy_and_motion": "Ge 55%, S 45%"}, {"frequency_cm-1": 129, "symmetry": "A1", "allowed_in": "Raman and infrared", "gruneisen_parameter": 0.0, "slope_cm-1_per_GPa": 0.3, "kinetic_energy_and_motion": "S 60%, Ge 40%"}, {"frequency_cm-1": 133, "symmetry": "A2", "allowed_in": "Raman", "gruneisen_parameter": -0.1, "slope_cm-1_per_GPa": -0.5, "kinetic_energy_and_motion": "S 57%, Ge 43%"}, {"frequency_cm-1": 133, "symmetry": "B2", "allowed_in": "Raman and infrared", "gruneisen_parameter": 0.5, "slope_cm-1_per_GPa": 3.3, "kinetic_energy_and_motion": "S 80%, Ge 20%"}, {"frequency_cm-1": 137, "symmetry": "B1", "allowed_in": "Raman and infrared", "gruneisen_parameter": 0.4, "slope_cm-1_per_GPa": 2.6, "kinetic_energy_and_motion": "S 63%, Ge 37%"}, {"frequency_cm-1": 145, "symmetry": "B2", "allowed_in": "Raman and infrared", "gruneisen_parameter": 0.1, "slope_cm-1_per_GPa": 0.7, "kinetic_energy_and_motion": "S 59%, Ge 41%"}, {"frequency_cm-1": 145, "symmetry": "A1", "allowed_in": "Raman and infrared", "gruneisen_parameter": 0.2, "slope_cm-1_per_GPa": 1.1, "kinetic_energy_and_motion": "S 90%"}, {"frequency_cm-1": 163, "symmetry": "B1", "allowed_in": "Raman and infrared", "gruneisen_parameter": 0.3, "slope_cm-1_per_GPa": 2.6, "kinetic_energy_and_motion": "Ge 59%, S 41%"}, {"frequency_cm-1": 174, "symmetry": "A1", "allowed_in": "Raman and infrared", "gruneisen_parameter": 0.31, "slope_cm-1_per_GPa": 2.6, "kinetic_energy_and_motion": "Ge 50%, S 50%"}, {"frequency_cm-1": 180, "symmetry": "B1", "allowed_in": "Raman and infrared", "gruneisen_parameter": 0.04, "slope_cm-1_per_GPa": 0.4, "kinetic_energy_and_motion": "S 57%, Ge 43%"}, {"frequency_cm-1": 180, "symmetry": "A2", "allowed_in": "Raman", "gruneisen_parameter": 0.16, "slope_cm-1_per_GPa": 1.4, "kinetic_energy_and_motion": "S 79%, Ge 21%"}, {"frequency_cm-1": 183, "symmetry": "B2", "allowed_in": "Raman and infrared", "gruneisen_parameter": 0.18, "slope_cm-1_per_GPa": 1.6, "kinetic_energy_and_motion": "S 52%, Ge 48%"}, {"frequency_cm-1": 203, "symmetry": "A2", "allowed_in": "Raman", "gruneisen_parameter": 0.1, "slope_cm-1_per_GPa": 1.0, "kinetic_energy_and_motion": "Ge 55%, S 45%"}, {"frequency_cm-1": 230, "symmetry": "B2", "allowed_in": "Raman and infrared", "gruneisen_parameter": 0.07, "slope_cm-1_per_GPa": 0.8, "kinetic_energy_and_motion": "Ge 68%, S 32%"}, {"frequency_cm-1": 339, "symmetry": "A1", "allowed_in": "Raman and infrared", "gruneisen_parameter": 0.32, "slope_cm-1_per_GPa": 5.3, "kinetic_energy_and_motion": "S 96%; stretches Ge–S"}, {"frequency_cm-1": 345, "symmetry": "B1", "allowed_in": "Raman and infrared", "gruneisen_parameter": 0.25, "slope_cm-1_per_GPa": 4.2, "kinetic_energy_and_motion": "S 87%; stretches Ge–S"}, {"frequency_cm-1": 346, "symmetry": "A2", "allowed_in": "Raman", "gruneisen_parameter": 0.18, "slope_cm-1_per_GPa": 3.1, "kinetic_energy_and_motion": "S 97%; stretches Ge–S"}, {"frequency_cm-1": 348, "symmetry": "B2", "allowed_in": "Raman and infrared", "gruneisen_parameter": 0.1, "slope_cm-1_per_GPa": 1.8, "kinetic_energy_and_motion": "S 83%, Ge 17%; stretches Ge–S"}, {"frequency_cm-1": 361, "symmetry": "A1", "allowed_in": "Raman and infrared", "gruneisen_parameter": 0.32, "slope_cm-1_per_GPa": 5.7, "kinetic_energy_and_motion": "S 73%, Ge 27%; stretches Ge–S"}, {"frequency_cm-1": 366, "symmetry": "B2", "allowed_in": "Raman and infrared", "gruneisen_parameter": 0.32, "slope_cm-1_per_GPa": 5.8, "kinetic_energy_and_motion": "S 73%, Ge 27%; stretches Ge–S"}, {"frequency_cm-1": 368, "symmetry": "A1", "allowed_in": "Raman and infrared", "gruneisen_parameter": 0.18, "slope_cm-1_per_GPa": 3.3, "kinetic_energy_and_motion": "S 98%; stretches Ge–S"}, {"frequency_cm-1": 370, "symmetry": "B1", "allowed_in": "Raman and infrared", "gruneisen_parameter": 0.51, "slope_cm-1_per_GPa": 9.3, "kinetic_energy_and_motion": "S 77%, Ge 23%; stretches Ge–S"}, {"frequency_cm-1": 370, "symmetry": "A2", "allowed_in": "Raman", "gruneisen_parameter": 0.21, "slope_cm-1_per_GPa": 3.9, "kinetic_energy_and_motion": "S 88%; stretches Ge–S"}, {"frequency_cm-1": 373, "symmetry": "A1", "allowed_in": "Raman and infrared", "gruneisen_parameter": 0.48, "slope_cm-1_per_GPa": 8.8, "kinetic_energy_and_motion": "S 77%, Ge 23%; stretches Ge–S"}, {"frequency_cm-1": 376, "symmetry": "B1", "allowed_in": "Raman and infrared", "gruneisen_parameter": 0.46, "slope_cm-1_per_GPa": 8.6, "kinetic_energy_and_motion": "S 76%, Ge 24%; stretches Ge–S"}, {"frequency_cm-1": 376, "symmetry": "A2", "allowed_in": "Raman", "gruneisen_parameter": 0.47, "slope_cm-1_per_GPa": 8.6, "kinetic_energy_and_motion": "S 68%, Ge 32%; stretches Ge–S"}, {"frequency_cm-1": 377, "symmetry": "B2", "allowed_in": "Raman and infrared", "gruneisen_parameter": 0.42, "slope_cm-1_per_GPa": 7.7, "kinetic_energy_and_motion": "S 69%, Ge 31%; stretches Ge–S"}, {"frequency_cm-1": 388, "symmetry": "B2", "allowed_in": "Raman and infrared", "gruneisen_parameter": 0.46, "slope_cm-1_per_GPa": 8.8, "kinetic_energy_and_motion": "S 71%, Ge 29%; stretches Ge–S"}, {"frequency_cm-1": 389, "symmetry": "A2", "allowed_in": "Raman", "gruneisen_parameter": 0.49, "slope_cm-1_per_GPa": 9.5, "kinetic_energy_and_motion": "S 79%, Ge 21%; stretches Ge–S"}, {"frequency_cm-1": 399, "symmetry": "B1", "allowed_in": "Raman and infrared", "gruneisen_parameter": 0.23, "slope_cm-1_per_GPa": 4.5, "kinetic_energy_and_motion": "S 62%, Ge 38%; stretches Ge–S"}, {"frequency_cm-1": 403, "symmetry": "B2", "allowed_in": "Raman and infrared", "gruneisen_parameter": 0.41, "slope_cm-1_per_GPa": 8.1, "kinetic_energy_and_motion": "S 77%, Ge 23%; stretches Ge–S"}, {"frequency_cm-1": 404, "symmetry": "B1", "allowed_in": "Raman and infrared", "gruneisen_parameter": 0.2, "slope_cm-1_per_GPa": 4.0, "kinetic_energy_and_motion": "S 71%, Ge 29%; stretches Ge–S"}, {"frequency_cm-1": 408, "symmetry": "A1", "allowed_in": "Raman and infrared", "gruneisen_parameter": 0.33, "slope_cm-1_per_GPa": 6.7, "kinetic_energy_and_motion": "S 71%, Ge 29%; stretches Ge–S"}, {"frequency_cm-1": 413, "symmetry": "A2", "allowed_in": "Raman", "gruneisen_parameter": 0.22, "slope_cm-1_per_GPa": 4.5, "kinetic_energy_and_motion": "S 70%, Ge 30%; stretches Ge–S"}, {"frequency_cm-1": 421, "symmetry": "A2", "allowed_in": "Raman", "gruneisen_parameter": 0.39, "slope_cm-1_per_GPa": 8.2, "kinetic_energy_and_motion": "S 67%, Ge 33%; stretches Ge–S"}, {"frequency_cm-1": 423, "symmetry": "B2", "allowed_in": "Raman and infrared", "gruneisen_parameter": 0.43, "slope_cm-1_per_GPa": 8.9, "kinetic_energy_and_motion": "S 68%, Ge 32%; stretches Ge–S"}, {"frequency_cm-1": 433, "symmetry": "A1", "allowed_in": "Raman and infrared", "gruneisen_parameter": 0.26, "slope_cm-1_per_GPa": 5.5, "kinetic_energy_and_motion": "S 58%, Ge 42%; stretches Ge–S"}, {"frequency_cm-1": 434, "symmetry": "B1", "allowed_in": "Raman and infrared", "gruneisen_parameter": 0.3, "slope_cm-1_per_GPa": 6.5, "kinetic_energy_and_motion": "S 59%, Ge 41%; stretches Ge–S"}], "bulk_modulus_GPa": 20, "percent_change_of_axes_for_1_percent_of_volume": {"a": 0.06, "b": 0.19, "c": 0.75}}, "measured": ["Measured on GeS2 (amorphous): bulk modulus 13.5 GPa."], "structure": {"cell": {"a": 11.761, "b": 22.524, "c": 6.886}, "sites": [["Ge", "8a", 0, 0, 0], ["Ge", "16b", 0.1242, 0.1124, 0.2664], ["S", "16b", 0.0498, 0.4258, 0.3033], ["S", "16b", 0.0596, 0.3716, 0.8174], ["S", "16b", 0.0908, 0.2712, 0.4115]], "relaxed_in": "r²SCAN+rVV10", "starting_structure": "a calculated one from the Materials Project"}, "ground_state": {"method": "r²SCAN+rVV10", "program": "dft", "energy_above_hull_meV_per_atom": 6, "magnetic_order": "none"}, "notes_on_the_results": {"notes": ["A separate calculation of its harmonic spectrum, by frozen waves, found no imaginary mode at its own wavevectors.", "The remaining notes are on the crystal's structure and ground state.", "The crystal lies 6 meV per atom above another structure of this formula, a measured one (COD 1528803) in space group I-42d."]}, "run_times": {"this_property": ["r²SCAN+rVV10 relaxation in a fixed cell, 8 runs (18 atoms, 96 k-points): from 14 s (1 step) to 36 s (5 steps) on 16 vCPUs (AMD EPYC), summing to 3.0 min.", "r²SCAN+rVV10 finite-difference Γ-point phonons with their ground state, 3 runs (18 atoms, 32 k-points): 2.0 to 2.1 min each on 16 vCPUs (AMD EPYC), summing to 6.1 min.", "Together these used 2.4 vCPU-hours."]}}